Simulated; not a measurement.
{"formula": "AgAuZn5", "space_group": "Imma", "property": "relaxed structure and formation energy", "method": {"name": "r²SCAN", "program": "dft", "known_error": "On alloys and other crystals with few anions or none in our tests, it missed measured formation enthalpies by 0.05 eV per atom and volumes by 1.5% on average. Its competing phases and elements may have used any of our builds. Put on one zero, their energies agreed within 0.13 meV per atom in nine of ten, but about one magnetic run in fifty ended in another state."}, "notes": ["A learned potential took the relaxation's first steps, and DFT finished it. No distortion of lower symmetry was looked for, except any that an order of spins or orbitals brings, so the crystal may be unstable against one.", "The values with spin–orbit coupling rest on a further run, with no atom moved. All the others leave it out.", "The hull is built from a list of measured and predicted phases of these elements, in the same method. Most of those were relaxed by a learned potential and then loosely by DFT, which in a few left the potential's cell as it was.", "In our tests the cohesive energies of 22 transition metals missed by 0.4 eV per atom on average, and a compound carries its elements' errors in proportion.", "The states at the Fermi level are averaged over about 0.1 eV.", "A label such as Zn1 counts that element's sites, in the structure's order.", "The formation energy is relative to fcc Ag, fcc Au and hcp Zn.", "Our list of phases has no other structure of this formula, so none was compared."], "structure": {"cell": {"a": 8.073, "b": 8.215, "c": 6.743}, "sites": [["Ag", "4e", 0, 0.25, 0.3123], ["Au", "4a", 0, 0, 0], ["Zn", "4e", 0, 0.25, 0.7], ["Zn", "8g", 0.25, 0.0073, 0.25], ["Zn", "8i", 0.2183, 0.25, 0.987]], "relaxed_in": "r²SCAN", "before_relaxation": {"source": "a calculated one from the Alexandria database", "space_group": "Imma", "cell": {"a": 8.166, "b": 8.362, "c": 6.842}, "sites": [["Ag", "4e", 0, 0.25, 0.3117], ["Au", "4a", 0, 0, 0], ["Zn", "4e", 0, 0.25, 0.6979], ["Zn", "8g", 0.25, 0.0076, 0.25], ["Zn", "8i", 0.2166, 0.25, 0.9898]]}}, "values": {"formation_energy_eV_per_atom": -0.086, "energy_above_hull_meV_per_atom": 37, "cohesive_energy_eV_per_atom": 2.04, "band_gap_eV": 0.0, "states_at_fermi_level_per_eV_per_atom": 0.23, "unenhanced_sommerfeld_coefficient_mJ_per_K2_per_mol_of_atoms": 0.53, "density_g_per_cm3": 9.38, "volume_Å3_per_atom": 15.97, "magnetic_order": "none", "formation_energy_with_spin_orbit_eV_per_atom": -0.095, "band_gap_with_spin_orbit_eV": 0.0, "states_at_fermi_level_with_spin_orbit_per_eV_per_atom": 0.23, "dimensions_of_bonding": 3, "is_polar": false, "nearest_neighbours_Å": {"Zn–Zn": 2.6, "Ag–Zn": 2.61, "Au–Zn": 2.63}, "neighbours": {"Ag": "9 Zn at 2.61 to 2.87 Å and 2 Au at 2.94 Å", "Au": "10 Zn (4 at 2.63, 4 at 2.71 and 2 at 2.88 Å) and 2 Ag at 2.94 Å [cuboctahedron]", "Zn1": "8 Zn (2 at 2.60, 2 at 2.62 and 4 at 2.94 Å), 1 Ag at 2.61 Å and 2 Au at 2.88 Å", "Zn2": "2 Au at 2.63 Å, 6 Zn (2 at 2.66, 2 at 2.68 and 2 at 2.94 Å) and 2 Ag at 2.87 Å", "Zn3": "6 Zn at 2.60 to 2.68 Å, 2 Ag at 2.65 and 2.81 Å and 2 Au at 2.71 Å"}, "lowest_mixture_of_other_formulas": [{"formula": "AuZn3", "space_group": "Pm-3n", "share_of_atoms": 0.571, "formation_energy_eV_per_atom": -0.18, "structure_is_from": "the Materials Project"}, {"formula": "AgZn2", "space_group": "Fd-3m", "share_of_atoms": 0.429, "formation_energy_eV_per_atom": -0.048, "structure_is_by_analogy": true}], "energy_above_that_mixture_meV_per_atom": 37}, "notes_on_the_results": {"notes": ["No lower state came from starting with parallel spins."]}, "run_times": {"relaxation_and_ground_state": ["The learned potential PET-MAD, first guess at the structure, which DFT may not use (14 atoms): 18 s on 4 vCPUs (AMD EPYC).", "r²SCAN single point, 4 runs (14 atoms): from 23 s (144 k-points, light settings) to 36 s (144 k-points, spin-polarised, light settings) on 4 vCPUs (Intel Xeon), summing to 2.0 min.", "r²SCAN single point (14 atoms, 360 k-points): 21 s on 16 vCPUs (Intel Xeon).", "r²SCAN relaxation, 2 runs (14 atoms): 10 s (192 k-points, 5 steps) and 16 s (360 k-points, 4 steps) on 16 vCPUs (AMD EPYC).", "r²SCAN single point with band energies (14 atoms, 192 k-points, bands at 176 k-points): 18 s on 16 vCPUs (Intel Xeon).", "r²SCAN single point with density of states (14 atoms, 108 k-points, 864-point k-mesh for the density of states): 9 s on 16 vCPUs (AMD EPYC).", "r²SCAN+SOC single point with density of states (14 atoms, 108 k-points, 864-point k-mesh for the density of states): 43 s on 16 vCPUs (Intel Xeon).", "Together these used 40 vCPU-minutes."]}}